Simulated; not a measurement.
{"material": "amorphous SiO₂/largely crystalline HfO₂ with an oxide layer of Mg, at 10.9×10¹⁴ cations/cm²", "family": "thinner and thicker dipole layers between amorphous silica and largely crystalline hafnia", "design": {"dopant": "Mg", "codopant": null, "share": 50, "cations": 12}, "added_cations_1e14_per_cm2": {"Mg": 10.88}, "method": "Learned potentials made this structure. NEP89 quenched the two films, and PET-MAD relaxed them, and then, with every mass set to 25 u, melted the middle of the stack at 5000 K, held it at 3200 K for 4.5 ps, cooled it to 1400 K in 9 ps and then to 100 K, and relaxed it. r²SCAN at 500 eV (PAW, Γ point, dipole correction) then relaxed it for up to 12 steps, towards 0.12 eV/Å. Atoms tagged 0 stayed where the potentials put them, and those tagged 2 moved as one body. The undoped stacks' and crystalline oxides' values were calculated beforehand in the DFT code, with the same PAW files. A threshold shift is the vacuum step of a blank, which is the same stack with a layer of HfO₂, less this stack's. The blank's layer has as many cations as this one. What HSE06 adds to the blank is taken from a blank with eight. No cell was tested for whether bonds still join the silica to the hafnia.", "check_against_measurements": "At this dose the method failed its check. With La, Al and Y, mean shifts from the blank were 0.37 V off, where predicting no shift gives 0.29, though the three came out in the measured order. From the stack with no layer, which wasn't the check's zero, they were 0.20 V off. The measured values were interpolated or scaled from other doses, and the other elements and quantities are unchecked at this one. Measured with Mg alone, in other stacks: −0.2 V (Ritzenthaler et al., ICICDT 2015) and −0.5 V (Sato et al., VLSI Symposium 2008), both at unknown doses.", "limits": "There is no silicon channel, gate metal or fixed charge, and the layer was put at the interface by hand. The potentials have no explicit long-range electrostatics. PET-MAD's energies favour large dipoles more than r²SCAN's do, so it probably exaggerates differences between layers. The slab's free faces can set its gap. The melt's height is fixed by an assumed volume for each oxide, which the added thickness mostly repeats.", "note": "This is one small glass. Its step scatters from glass to glass by 0.6 to 1.2 V, depending on the layer, so only the mean of many is a prediction. A state's shares are as the DFT code divides it among the atoms, and another division would give other shares.", "zero_of_the_shifts": "The blank only adds HfO₂ to HfO₂, which should shift nothing, yet its vacuum step lies 0.41 ± 0.05 V from that of the stack with no layer, for an unknown cause. So the zero of these shifts is unsure by about that much, and those from the blank were mostly more negative than the measured ones.", "threshold_shift_of_all_cells_V": {"mean": -0.498, "standard_error": 0.091, "cells": 128, "mean_from_the_stack_with_no_layer": -0.088}, "r2SCAN": {"vacuum_step_hafnia_less_silica_eV": -1.823, "slab_gap_eV": 3.707, "highest_filled_state_shares": {"O": 0.95, "Si": 0.04, "Hf": 0.0, "Mg": 0.01}, "lowest_empty_state_shares": {"O": 0.38, "Si": 0.0, "Hf": 0.62, "Mg": 0.01}, "threshold_shift_V": -0.427, "largest_force_left_eV_per_angstrom": 0.322, "dopants": {"Mg": {"effective_coordination_number": 4.12, "oxygen_bond_angstrom": 2.005, "share_of_its_oxygens_on_Si": 0.66, "share_of_its_oxygens_on_Hf": 0.47}}, "Si_O_Si_bridges": 38, "oxygens_on_one_Si": 20, "O_O_bonds": 0}, "structure_from_the_learned_potentials": {"cell_angstrom": [10.5, 10.5, 29.0], "elements": "O O O O O Si Si Si Si O Si Si O O O O O O O O Si Si O O Si Si O O O O Si O O Si Si O O Si O O Si Si Si Si O Si O O O O O O Si Si O O O Si O O O O O Si O O O O O Si O O Hf O Hf Hf Hf Hf O O O O O O O O O O O Hf O O O O O O O O O O O O O O Hf Hf Hf O O O O O Hf Hf Hf O O O O O Hf Hf Hf Hf Hf Hf O Hf O Hf Hf O O O O O Hf Hf O O Hf O O O Mg Mg O Mg Mg Mg Mg O Mg O O O O O Mg O Mg O O O O Mg Mg Mg", "tags": "011010011110010011100101011000111100001111111011100001110000000000111001221111211121211221222121121212211212212121211212122122221122111121222112111111111111111111111111", "positions_angstrom": [[1.5, 6.109, 8.75], [7.65, 9.278, 11.181], [8.301, 3.141, 14.523], [9.453, 1.032, 5.423], [1.462, 7.367, 15.722], [4.208, 8.184, 6.428], [9.647, 2.476, 6.218], [8.672, 5.707, 11.254], [1.003, 8.833, 16.27], [3.947, 9.394, 10.82], [7.133, 3.881, 9.627], [3.072, 6.487, 8.617], [7.533, 4.379, 8.119], [9.212, 4.57, 12.26], [8.498, 3.562, 5.805], [2.8, 2.696, 7.742], [2.105, 1.488, 9.971], [8.354, 0.935, 12.536], [5.535, 7.475, 11.916], [9.347, 2.106, 7.781], [7.524, 4.675, 6.533], [9.178, 2.07, 15.424], [7.769, 8.031, 7.862], [2.994, 2.684, 14.487], [6.704, 9.218, 7.892], [0.203, 7.028, 9.144], [8.209, 6.986, 12.138], [3.265, 4.152, 5.658], [8.193, 6.123, 6.149], [9.105, 8.671, 5.622], [2.328, 1.703, 11.567], [3.916, 2.013, 11.711], [9.254, 0.39, 9.939], [5.429, 2.267, 11.219], [9.963, 10.041, 5.935], [0.976, 9.902, 5.415], [5.645, 8.907, 6.707], [2.952, 1.328, 8.607], [5.94, 0.749, 10.92], [1.852, 0.402, 12.358], [7.108, 8.15, 12.169], [3.981, 7.81, 11.299], [8.883, 10.338, 11.427], [2.502, 3.828, 13.414], [9.639, 6.107, 10.029], [2.338, 2.895, 6.186], [10.094, 9.654, 12.265], [3.766, 6.748, 10.096], [7.174, 5.214, 10.659], [3.351, 7.867, 7.781], [0.69, 3.065, 6.053], [9.98, 10.101, 7.557], [4.397, 5.188, 6.296], [5.056, 10.255, 9.986], [5.882, 9.096, 9.269], [1.653, 3.04, 12.214], [5.934, 4.643, 6.093], [2.359, 10.478, 6.03], [3.961, 5.355, 7.864], [3.424, 9.337, 5.608], [2.252, 0.192, 7.662], [2.692, 1.472, 5.436], [4.458, 0.77, 8.871], [8.807, 7.499, 6.755], [10.143, 7.243, 7.618], [4.354, 6.725, 5.681], [0.693, 8.284, 9.948], [8.055, 2.806, 10.296], [5.558, 3.357, 9.988], [9.003, 0.622, 8.338], [7.481, 0.161, 7.909], [2.768, 7.756, 12.363], [3.988, 5.096, 23.156], [5.138, 3.345, 23.581], [6.204, 8.615, 19.366], [5.348, 3.415, 17.862], [10.464, 6.285, 16.787], [4.614, 7.038, 16.817], [10.388, 3.355, 23.585], [9.535, 5.523, 18.413], [4.116, 8.991, 16.59], [1.452, 3.422, 19.88], [2.696, 3.352, 23.532], [6.459, 6.72, 16.206], [5.458, 5.096, 21.767], [8.572, 0.552, 15.438], [9.01, 0.314, 18.492], [5.457, 8.598, 21.764], [10.384, 10.354, 23.58], [5.087, 0.17, 16.876], [7.942, 10.352, 23.53], [7.984, 8.602, 21.573], [5.459, 1.599, 21.762], [6.378, 1.621, 17.894], [2.693, 10.349, 23.527], [5.585, 0.723, 15.042], [3.928, 3.269, 19.393], [2.737, 1.604, 21.572], [1.436, 4.894, 14.062], [2.735, 8.603, 21.568], [1.533, 9.078, 17.812], [5.135, 10.348, 23.577], [5.132, 6.846, 23.58], [7.002, 4.616, 17.701], [7.219, 4.844, 15.547], [1.323, 10.354, 22.054], [2.896, 1.552, 19.249], [7.986, 5.1, 21.575], [10.384, 6.851, 23.581], [9.332, 5.44, 15.503], [7.941, 6.855, 23.53], [6.689, 10.421, 20.035], [6.576, 3.348, 22.055], [7.748, 1.555, 19.396], [1.326, 3.355, 22.056], [6.637, 9.264, 17.566], [6.942, 6.811, 19.853], [7.988, 1.604, 21.574], [1.245, 1.713, 17.893], [7.945, 3.352, 23.532], [2.691, 5.024, 19.309], [3.985, 8.597, 23.153], [9.236, 8.601, 23.158], [7.89, 4.987, 19.446], [6.572, 6.848, 22.056], [9.239, 5.101, 23.159], [2.691, 6.853, 23.523], [3.991, 1.598, 23.156], [4.452, 7.738, 18.982], [0.068, 3.414, 18.31], [6.574, 10.35, 22.055], [0.207, 8.603, 21.768], [1.348, 4.91, 17.625], [6.593, 3.384, 19.887], [1.58, 10.426, 19.981], [4.049, 10.364, 19.111], [9.239, 1.604, 23.159], [2.751, 8.736, 19.433], [0.209, 1.607, 21.768], [2.736, 5.098, 21.57], [1.321, 6.852, 22.052], [1.887, 6.851, 19.802], [6.901, 8.749, 13.662], [0.207, 5.102, 21.766], [10.091, 4.306, 13.968], [4.965, 2.513, 14.365], [5.622, 3.621, 15.846], [8.438, 9.753, 16.925], [0.365, 0.353, 13.663], [7.19, 0.177, 14.015], [1.353, 9.126, 11.495], [9.097, 3.184, 19.596], [5.594, 4.97, 12.248], [0.159, 2.099, 14.713], [4.116, 5.297, 17.88], [9.909, 8.382, 16.672], [4.104, 6.759, 14.991], [6.102, 2.926, 12.556], [1.981, 1.658, 15.879], [3.739, 4.736, 12.897], [0.352, 0.043, 18.524], [6.58, 5.485, 13.834], [3.763, 1.723, 17.228], [9.338, 2.753, 16.88], [1.179, 10.172, 15.415], [8.15, 2.859, 12.252], [5.86, 7.22, 14.328], [2.561, 6.529, 13.928]]}, "structure_after_r2SCAN": {"cell_angstrom": [10.5, 10.5, 29.0], "elements": "O O O O O Si Si Si Si O Si Si O O O O O O O O Si Si O O Si Si O O O O Si O O Si Si O O Si O O Si Si Si Si O Si O O O O O O Si Si O O O Si O O O O O Si O O O O O Si O O Hf O Hf Hf Hf Hf O O O O O O O O O O O Hf O O O O O O O O O O O O O O Hf Hf Hf O O O O O Hf Hf Hf O O O O O Hf Hf Hf Hf Hf Hf O Hf O Hf Hf O O O O O Hf Hf O O Hf O O O Mg Mg O Mg Mg Mg Mg O Mg O O O O O Mg O Mg O O O O Mg Mg Mg", "tags": "011010011110010011100101011000111100001111111011100001110000000000111001221111211121211221222121121212211212212121211212122122221122111121222112111111111111111111111111", "positions_angstrom": [[1.5, 6.109, 8.75], [7.748, 9.356, 11.008], [8.316, 3.141, 14.395], [9.453, 1.032, 5.423], [1.674, 7.591, 15.375], [4.208, 8.184, 6.428], [9.647, 2.476, 6.218], [8.713, 5.748, 11.185], [1.108, 8.98, 16.001], [3.912, 9.436, 10.766], [7.137, 3.879, 9.603], [3.072, 6.487, 8.617], [7.533, 4.379, 8.119], [9.277, 4.593, 12.152], [8.498, 3.562, 5.805], [2.8, 2.696, 7.742], [2.102, 1.559, 9.958], [8.551, 0.98, 12.469], [5.611, 7.59, 11.799], [9.347, 2.106, 7.781], [7.524, 4.675, 6.533], [9.25, 2.172, 15.324], [7.769, 8.031, 7.862], [3.156, 2.841, 14.344], [6.704, 9.218, 7.892], [0.239, 7.071, 9.124], [8.269, 7.061, 12.017], [3.265, 4.152, 5.658], [8.193, 6.123, 6.149], [9.105, 8.671, 5.622], [2.319, 1.848, 11.541], [3.92, 2.09, 11.663], [9.382, 0.461, 9.905], [5.442, 2.282, 11.187], [9.963, 10.041, 5.935], [0.976, 9.902, 5.415], [5.645, 8.907, 6.707], [2.952, 1.328, 8.607], [5.931, 0.75, 10.93], [1.768, 0.589, 12.34], [7.195, 8.247, 12.007], [4.025, 7.855, 11.242], [9.005, 10.352, 11.349], [2.665, 4.022, 13.332], [9.668, 6.14, 9.967], [2.338, 2.895, 6.186], [10.153, 9.601, 12.2], [3.801, 6.754, 10.079], [7.22, 5.229, 10.603], [3.351, 7.867, 7.781], [0.69, 3.065, 6.053], [9.98, 10.101, 7.557], [4.397, 5.188, 6.296], [5.06, 10.269, 9.972], [5.878, 9.097, 9.268], [1.732, 3.261, 12.162], [5.934, 4.643, 6.093], [2.359, 10.478, 6.03], [3.961, 5.355, 7.864], [3.424, 9.337, 5.608], [2.252, 0.192, 7.662], [2.692, 1.472, 5.436], [4.458, 0.77, 8.871], [8.807, 7.499, 6.755], [10.143, 7.243, 7.618], [4.354, 6.725, 5.681], [0.761, 8.321, 9.921], [8.007, 2.764, 10.272], [5.553, 3.408, 9.983], [9.003, 0.622, 8.338], [7.481, 0.161, 7.909], [2.849, 7.836, 12.331], [4.364, 5.371, 22.794], [5.514, 3.62, 23.219], [6.654, 8.844, 19.181], [5.655, 3.661, 17.642], [10.768, 6.358, 16.308], [5.115, 7.357, 16.744], [10.764, 3.63, 23.223], [9.875, 5.675, 18.0], [4.068, 9.187, 16.908], [1.752, 3.68, 19.522], [3.072, 3.627, 23.17], [6.838, 6.902, 15.884], [5.834, 5.371, 21.405], [8.768, 0.609, 15.222], [9.218, 0.327, 18.181], [5.833, 8.873, 21.402], [10.76, 10.628, 23.218], [5.243, 0.386, 16.818], [8.318, 10.627, 23.168], [8.36, 8.877, 21.211], [5.835, 1.874, 21.4], [6.62, 1.816, 17.597], [3.069, 10.624, 23.165], [5.688, 0.786, 14.931], [4.219, 3.564, 19.109], [3.113, 1.879, 21.21], [1.624, 5.068, 14.058], [3.111, 8.878, 21.206], [1.567, 9.222, 17.546], [5.511, 10.623, 23.215], [5.509, 7.121, 23.218], [7.303, 4.848, 17.395], [7.438, 4.979, 15.263], [1.699, 10.629, 21.692], [3.137, 1.857, 18.962], [8.362, 5.375, 21.213], [10.76, 7.126, 23.219], [9.555, 5.407, 15.179], [8.317, 7.13, 23.168], [7.035, 10.724, 19.68], [6.953, 3.623, 21.693], [8.124, 1.799, 18.973], [1.702, 3.63, 21.694], [6.755, 9.305, 17.247], [7.415, 7.043, 19.497], [8.364, 1.879, 21.212], [1.44, 1.922, 17.578], [8.321, 3.627, 23.17], [2.998, 5.319, 18.946], [4.362, 8.872, 22.791], [9.612, 8.876, 22.796], [8.268, 5.211, 19.098], [6.948, 7.123, 21.694], [9.615, 5.376, 22.797], [3.068, 7.128, 23.161], [4.367, 1.873, 22.794], [4.918, 7.974, 18.929], [0.367, 3.648, 17.984], [6.95, 10.624, 21.693], [0.583, 8.878, 21.406], [1.692, 5.095, 17.258], [6.947, 3.625, 19.533], [1.912, 10.677, 19.611], [4.383, 10.748, 18.939], [9.616, 1.878, 22.797], [3.146, 9.037, 18.892], [0.585, 1.882, 21.406], [3.113, 5.373, 21.208], [1.698, 7.127, 21.69], [2.275, 7.142, 19.418], [7.019, 8.874, 13.485], [0.583, 5.377, 21.404], [10.37, 4.271, 13.707], [5.109, 2.594, 14.305], [5.808, 3.808, 15.641], [8.624, 9.731, 16.636], [0.197, 0.452, 13.562], [7.278, 0.273, 13.885], [1.447, 9.207, 11.457], [9.468, 3.428, 19.339], [5.66, 5.009, 12.044], [0.228, 2.309, 14.597], [4.51, 5.626, 17.642], [10.049, 8.389, 16.282], [4.354, 7.177, 14.987], [6.143, 2.932, 12.508], [2.066, 1.764, 15.593], [3.863, 4.957, 12.804], [0.575, 0.25, 18.252], [6.681, 5.547, 13.581], [3.972, 1.959, 16.994], [9.365, 2.754, 16.834], [1.238, 10.356, 15.2], [8.183, 2.9, 12.214], [6.024, 7.288, 14.09], [2.813, 6.707, 13.929]]}, "run_times": ["melt and quench of 2 cells with the learned potential PET-MAD, 64 runs (168 atoms): 2,048 to 5,435 s each on 4 vCPUs (AMD EPYC, Intel Xeon).", "r²SCAN relaxation, 128 runs (168 atoms): 111 to 1,016 s each on 16 vCPUs (AMD EPYC, Intel Xeon).", "HSE06 single point, 4 runs (168 atoms): 385 to 671 s each on 16 vCPUs (AMD EPYC, Intel Xeon)."]}